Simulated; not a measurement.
{"material": "P-3m1 PtSe₂(0001) on Cmcm YGe(001)", "family": "joints between two conductors", "design": {"substrate": "YGe", "film": "PtSe2", "fit": 1}, "method": "One abrupt interface between two stoichiometric slabs in vacuum, at 0 K, with the film strained to the substrate. Indices are on the axes of each space group's standard setting. Each crystal was relaxed beforehand in r²SCAN+rVV10 in VASP. The learned potential PET-MAD ranked its faces and endings, and with D3 chose the arrangement, and but for magnetic metals and some other magnets set the film's thinning and inner displacements and each slab's far face, which DFT holds as they are. r²SCAN+rVV10 in our DFT code (PAW, 480 eV, dipole correction) relaxed up to 6 Å on each side of the interface, and the same atoms of each slab alone, for up to three pairs of endings. The values are those of the pair with the highest work of separation less the cost of its two cuts, which is the potential's less what the bare slabs gain in DFT.", "check_against_measurements": {"summary": "The works were compared with published values for 30 pairs. The 6 pairs of solid elements, whose values rest on estimated surface energies, were 0.27 J/m² off (root mean square), but the 24 of a metal on a carbide, nitride or boride, mostly measured as liquid drops and then raised by 28% (the median by which the solid metals' calculated surface energies exceed their liquids' measured surface tensions), were 1.3 J/m² too high on average, and their differences hardly beat predicting none (1.15 against 1.26 J/m²). The work functions of 41 faces, nearly all of elements, were 0.31 eV off, and 0.11 eV too low on average. Works between other compounds, and the distance, are unchecked. About a fifth of the library was added after this comparison: most of its magnets, ordered alloys and semimetals, every crystal of over 24 atoms, and those with Pr, Nd or a noble gas.", "properties": {"work of separation": {"bar": "missed, with an error in a change of 1.18 J/m², against a bar of 0.45 and 1.44 for predicting no change", "least_change_taken_as_resolved": "1.45 J/m²"}, "contact potential": {"bar": "missed, with an error in a change of 0.41 eV, against a bar of 0.30 and 0.82 for predicting no change", "least_change_taken_as_resolved": "0.45 eV"}}}, "warnings": ["Nothing tests whether the two crystals would react, or whether this interface could be grown. Other faces, endings or oxygen contents can give very different values."], "caution": "Some of these results are doubtful; see the notes after them.", "substrate": {"formula": "YGe", "space_group": "Cmcm", "lattice_lengths_A": [4.276, 10.685, 3.942], "face": "(001)", "cells_in_the_ending": 1, "outer_planes_before_relaxing": "YGe, YGe at 2.0 Å", "bare_work_function_eV": 3.26}, "film": {"formula": "PtSe2", "space_group": "P-3m1", "lattice_lengths_A": [3.73, 3.73, 5.346], "face": "(0001)", "cells_in_the_ending": 1, "outer_planes_before_relaxing": "Se, Pt at 1.3 Å, Se at 2.6 Å", "note": "The lattice lengths are the unstrained crystal's, and the bare levels the strained film's.", "bare_work_function_eV": 4.94}, "fit": "12 cells of PtSe₂(0001) on 6 of YGe(001), with [1-210] along [010], in 137.1 Å² and 180 atoms; the film is strained by −0.7% and −4.5% in the plane and +4.4% along its normal", "values": {"work_of_separation_J_per_m2": 0.91, "shortest_distance_across_A": 2.42, "contact_potential_eV": 1.68}, "standard_errors": {}, "definitions": {"work_of_separation_J_per_m2": "The energy to part the interface into two relaxed slabs, with the film still strained.", "shortest_distance_across_A": "The shortest distance between an atom of the substrate and one of the film.", "contact_potential_eV": "The film's work function less the substrate's, on the bare faces that join."}, "search": ["the learned potential PET-MAD, with D3's dispersion, relaxed 32 placings, and has a work of separation of 1.15 J/m² for this one", "YGe ends, before relaxing and in one cell of its face, in YGe, YGe at 2.0 Å", "PtSe₂ ends, before relaxing and in one cell of its face, in Se, Pt at 1.3 Å, Se at 2.6 Å"], "other_endings": [], "bonding": "shortest distance across 2.42 Å (Se–Ge, the film's atom first); contacts within 1.17 times their covalent radii and 0.7 Å of both atoms' shortest: Se–Ge 0.7 per nm² at 2.42 Å, Se–Y 9.5 per nm² at 2.84–3.54 Å", "structure": {"cell_A": [[0.0, 10.685, 0.0], [-12.829, 0.0, 0.0], [0.0, 0.0, 40.32]], "symbols": "Y Ge Y Ge Y Ge Y Ge Y Ge Y Ge Y Ge Y Ge Y Ge Y Ge Y Ge Y Ge Y Ge Y Ge Y Ge Y Ge Y Ge Y Ge Y Ge Y Ge Y Ge Y Ge Y Ge Y Ge Y Ge Y Ge Y Ge Y Ge Y Ge Y Ge Y Ge Y Ge Y Ge Y Ge Y Ge Y Ge Se Pt Se Se Pt Se Se Pt Se Se Pt Se Se Pt Se Se Pt Se Se Pt Se Se Pt Se Se Pt Se Se Pt Se Se Pt Se Se Pt Se Se Pt Se Se Pt Se Se Pt Se Se Pt Se Se Pt Se Se Pt Se Se Pt Se Se Pt Se Se Pt Se Se Pt Se Se Pt Se Se Pt Se Se Pt Se Se Pt Se Se Pt Se Se Pt Se Se Pt Se Se Pt Se Se Pt Se Se Pt Se Se Pt Se Se Pt Se Se Pt Se Se Pt Se", "substrate_atoms": 72, "positions_from_the_learned_potential_A": [[-6.41, 6.82, 7.05], [-6.41, 10.06, 7.0], [-8.55, 9.27, 9.0], [-8.55, 6.3, 9.01], [-6.41, 6.86, 11.02], [-6.41, 9.83, 11.03], [-8.56, 9.23, 13.0], [-8.57, 6.25, 12.99], [-6.42, 6.91, 14.96], [-6.41, 9.88, 15.03], [-8.5, 9.42, 17.15], [-8.55, 6.21, 16.88], [-4.27, 1.48, 7.05], [-4.27, 4.72, 7.0], [-6.41, 3.93, 9.0], [-6.41, 0.96, 9.01], [-4.27, 1.52, 11.02], [-4.28, 4.49, 11.03], [-6.41, 3.89, 13.0], [-6.42, 0.94, 13.01], [-4.21, 1.54, 14.98], [-4.21, 4.52, 15.03], [-6.41, 4.14, 16.98], [-6.43, 1.11, 16.81], [-2.14, 6.82, 7.05], [-2.13, 10.06, 7.0], [-4.27, 9.27, 9.0], [-4.28, 6.3, 9.01], [-2.14, 6.86, 11.02], [-2.14, 9.83, 11.03], [-4.27, 9.23, 12.99], [-4.26, 6.25, 12.99], [-2.11, 6.84, 15.03], [-2.12, 9.81, 14.98], [-4.33, 9.38, 17.14], [-4.28, 6.28, 16.89], [-12.83, 1.48, 7.05], [-12.82, 4.72, 7.0], [-2.14, 3.93, 9.0], [-2.14, 0.96, 9.01], [-12.83, 1.52, 11.02], [-12.83, 4.49, 11.03], [-2.12, 3.88, 12.98], [-2.12, 0.9, 12.99], [-12.83, 1.48, 15.05], [-0.01, 4.44, 15.03], [-2.08, 3.95, 17.34], [-2.15, 0.75, 16.94], [-10.69, 6.82, 7.05], [-10.69, 10.06, 7.0], [-12.83, 9.27, 9.0], [-12.83, 6.3, 9.01], [-10.69, 6.86, 11.02], [-10.69, 9.83, 11.03], [-12.83, 9.21, 12.97], [-12.83, 6.23, 13.0], [-10.72, 6.83, 15.04], [-10.71, 9.8, 15.0], [-12.82, 9.29, 17.23], [-0.03, 6.13, 16.97], [-8.55, 1.48, 7.05], [-8.55, 4.72, 7.0], [-10.69, 3.93, 9.0], [-10.69, 0.96, 9.01], [-8.55, 1.52, 11.02], [-8.55, 4.49, 11.03], [-10.71, 3.88, 12.98], [-10.71, 0.9, 12.98], [-8.63, 1.54, 14.97], [-8.6, 4.51, 14.99], [-10.74, 3.99, 17.26], [-10.69, 0.75, 16.96], [-7.16, 5.31, 33.32], [-8.26, 7.09, 31.95], [-9.36, 5.3, 30.6], [-7.31, 5.31, 27.82], [-8.4, 7.09, 26.45], [-9.5, 5.31, 25.09], [-7.43, 5.34, 22.37], [-8.54, 7.09, 20.96], [-9.69, 5.29, 19.64], [-0.75, 5.31, 33.32], [-1.84, 7.09, 31.95], [-2.95, 5.3, 30.6], [-0.89, 5.31, 27.82], [-1.99, 7.09, 26.45], [-3.08, 5.31, 25.09], [-1.07, 5.31, 22.36], [-2.13, 7.08, 21.0], [-3.24, 5.31, 19.61], [-3.95, 3.52, 33.32], [-5.05, 5.31, 31.95], [-6.15, 3.52, 30.6], [-4.1, 3.53, 27.82], [-5.19, 5.31, 26.45], [-6.29, 3.53, 25.09], [-4.22, 3.5, 22.32], [-5.35, 5.28, 20.99], [-6.48, 3.49, 19.66], [-7.16, 1.74, 33.32], [-8.26, 3.53, 31.95], [-9.36, 1.74, 30.6], [-7.31, 1.75, 27.82], [-8.4, 3.53, 26.45], [-9.5, 1.75, 25.09], [-7.46, 1.65, 22.26], [-8.58, 3.53, 21.02], [-9.68, 1.84, 19.55], [-10.37, 3.52, 33.32], [-11.47, 5.31, 31.95], [-12.57, 3.52, 30.6], [-10.51, 3.53, 27.82], [-11.61, 5.31, 26.45], [-12.7, 3.53, 25.09], [-10.69, 3.56, 22.34], [-11.78, 5.34, 20.99], [-12.78, 3.54, 19.48], [-0.75, 1.74, 33.32], [-1.84, 3.53, 31.95], [-2.95, 1.74, 30.6], [-0.89, 1.75, 27.82], [-1.99, 3.53, 26.45], [-3.08, 1.75, 25.09], [-1.02, 1.75, 22.37], [-2.14, 3.53, 20.99], [-3.24, 1.78, 19.58], [-3.95, 10.65, 33.32], [-5.05, 1.74, 31.95], [-6.15, 10.65, 30.6], [-4.1, 10.65, 27.82], [-5.19, 1.75, 26.45], [-6.29, 10.65, 25.09], [-4.3, 10.63, 22.28], [-5.36, 1.69, 20.92], [-6.37, 10.51, 18.99], [-7.16, 8.87, 33.32], [-8.26, 10.65, 31.95], [-9.36, 8.87, 30.6], [-7.31, 8.87, 27.82], [-8.4, 10.65, 26.45], [-9.5, 8.87, 25.09], [-7.45, 8.91, 22.19], [-8.56, 10.65, 20.83], [-9.71, 8.8, 19.59], [-10.37, 10.65, 33.32], [-11.47, 1.74, 31.95], [-12.57, 10.65, 30.6], [-10.51, 10.65, 27.82], [-11.61, 1.75, 26.45], [-12.7, 10.65, 25.09], [-10.65, 0.03, 22.36], [-11.75, 1.78, 20.98], [-0.06, 0.0, 19.67], [-0.75, 8.87, 33.32], [-1.84, 10.65, 31.95], [-2.95, 8.87, 30.6], [-0.89, 8.87, 27.82], [-1.99, 10.65, 26.45], [-3.08, 8.87, 25.09], [-1.05, 8.9, 22.37], [-2.14, 10.68, 21.0], [-3.16, 8.87, 19.63], [-3.95, 7.09, 33.32], [-5.05, 8.87, 31.95], [-6.15, 7.09, 30.6], [-4.1, 7.09, 27.82], [-5.19, 8.87, 26.45], [-6.29, 7.09, 25.09], [-4.22, 7.01, 22.38], [-5.33, 8.82, 20.92], [-6.45, 7.04, 19.58], [-10.37, 7.09, 33.32], [-11.47, 8.87, 31.95], [-12.57, 7.09, 30.6], [-10.51, 7.09, 27.82], [-11.61, 8.87, 26.45], [-12.7, 7.09, 25.09], [-10.66, 7.1, 22.37], [-11.78, 8.92, 21.04], [-0.05, 7.18, 19.62]], "relaxed_positions_A": [[-6.41, 6.82, 7.05], [-6.41, 10.06, 7.0], [-8.55, 9.27, 9.0], [-8.55, 6.3, 9.01], [-6.41, 6.86, 11.02], [-6.41, 9.83, 11.03], [-8.57, 9.3, 13.0], [-8.56, 6.36, 12.99], [-6.41, 6.98, 14.93], [-6.41, 9.99, 15.0], [-8.55, 9.42, 17.12], [-8.53, 6.27, 16.93], [-4.27, 1.48, 7.05], [-4.27, 4.72, 7.0], [-6.41, 3.93, 9.0], [-6.41, 0.96, 9.01], [-4.27, 1.52, 11.02], [-4.28, 4.49, 11.03], [-6.41, 3.96, 13.01], [-6.41, 1.02, 13.03], [-4.18, 1.63, 14.97], [-4.22, 4.59, 15.07], [-6.41, 4.21, 17.07], [-6.4, 1.16, 16.78], [-2.14, 6.82, 7.05], [-2.13, 10.06, 7.0], [-4.27, 9.27, 9.0], [-4.28, 6.3, 9.01], [-2.14, 6.86, 11.02], [-2.14, 9.83, 11.03], [-4.26, 9.3, 13.0], [-4.26, 6.35, 13.0], [-2.11, 6.92, 15.03], [-2.11, 9.92, 15.0], [-4.27, 9.39, 17.1], [-4.28, 6.31, 16.92], [-12.83, 1.48, 7.05], [-12.82, 4.72, 7.0], [-2.14, 3.93, 9.0], [-2.14, 0.96, 9.01], [-12.83, 1.52, 11.02], [-12.83, 4.49, 11.03], [-2.12, 3.94, 13.0], [-2.11, 1.0, 12.99], [-12.83, 1.58, 15.03], [-0.02, 4.53, 15.06], [-2.07, 3.98, 17.37], [-2.14, 0.8, 17.0], [-10.69, 6.82, 7.05], [-10.69, 10.06, 7.0], [-12.83, 9.27, 9.0], [-12.83, 6.3, 9.01], [-10.69, 6.86, 11.02], [-10.69, 9.83, 11.03], [-12.83, 9.28, 12.99], [-12.83, 6.35, 13.0], [-10.72, 6.93, 15.02], [-10.72, 9.9, 15.02], [-12.82, 9.38, 17.2], [-0.01, 6.2, 17.0], [-8.55, 1.48, 7.05], [-8.55, 4.72, 7.0], [-10.69, 3.93, 9.0], [-10.69, 0.96, 9.01], [-8.55, 1.52, 11.02], [-8.55, 4.49, 11.03], [-10.71, 3.94, 13.01], [-10.71, 1.0, 12.99], [-8.63, 1.62, 14.96], [-8.59, 4.6, 15.04], [-10.72, 4.06, 17.25], [-10.68, 0.84, 16.99], [-7.15, 5.3, 33.54], [-8.25, 7.08, 32.17], [-9.35, 5.3, 30.82], [-7.29, 5.3, 28.04], [-8.39, 7.08, 26.67], [-9.48, 5.3, 25.31], [-7.43, 5.33, 22.47], [-8.55, 7.09, 21.11], [-9.65, 5.25, 19.72], [-0.73, 5.3, 33.54], [-1.83, 7.08, 32.17], [-2.93, 5.3, 30.82], [-0.88, 5.3, 28.04], [-1.97, 7.08, 26.67], [-3.07, 5.3, 25.31], [-1.05, 5.32, 22.41], [-2.15, 7.09, 21.09], [-3.24, 5.29, 19.68], [-3.94, 3.52, 33.54], [-5.04, 5.3, 32.17], [-6.14, 3.52, 30.82], [-4.09, 3.52, 28.04], [-5.18, 5.3, 26.67], [-6.27, 3.52, 25.31], [-4.18, 3.62, 22.5], [-5.36, 5.29, 21.08], [-6.45, 3.42, 19.8], [-7.15, 1.74, 33.54], [-8.25, 3.52, 32.17], [-9.35, 1.74, 30.82], [-7.29, 1.74, 28.04], [-8.39, 3.52, 26.67], [-9.48, 1.74, 25.31], [-7.47, 1.67, 22.48], [-8.56, 3.51, 21.18], [-9.64, 1.78, 19.74], [-10.36, 3.52, 33.54], [-11.45, 5.3, 32.17], [-12.55, 3.52, 30.82], [-10.5, 3.52, 28.04], [-11.59, 5.3, 26.67], [-12.69, 3.52, 25.31], [-10.7, 3.55, 22.41], [-11.77, 5.33, 21.05], [-12.76, 3.53, 19.53], [-0.73, 1.74, 33.54], [-1.83, 3.52, 32.17], [-2.93, 1.74, 30.82], [-0.88, 1.74, 28.04], [-1.97, 3.52, 26.67], [-3.07, 1.74, 25.31], [-1.03, 1.75, 22.45], [-2.16, 3.53, 21.1], [-3.3, 1.75, 19.76], [-3.94, 10.64, 33.54], [-5.04, 1.74, 32.17], [-6.14, 10.64, 30.82], [-4.09, 10.65, 28.04], [-5.18, 1.74, 26.67], [-6.27, 10.64, 25.31], [-4.27, 10.65, 22.51], [-5.37, 1.68, 21.19], [-6.39, 10.37, 18.7], [-7.15, 8.86, 33.54], [-8.25, 10.64, 32.17], [-9.35, 8.86, 30.82], [-7.29, 8.86, 28.04], [-8.39, 10.65, 26.67], [-9.48, 8.86, 25.31], [-7.48, 8.88, 22.44], [-8.57, 10.64, 21.14], [-9.65, 8.87, 19.76], [-10.36, 10.64, 33.54], [-11.45, 1.74, 32.17], [-12.55, 10.64, 30.82], [-10.5, 10.65, 28.04], [-11.59, 1.74, 26.67], [-12.69, 10.64, 25.31], [-10.75, 0.03, 22.54], [-11.76, 1.76, 21.07], [-0.07, -0.05, 19.77], [-0.73, 8.86, 33.54], [-1.83, 10.64, 32.17], [-2.93, 8.86, 30.82], [-0.88, 8.86, 28.04], [-1.97, 10.65, 26.67], [-3.07, 8.86, 25.31], [-1.05, 8.86, 22.47], [-2.16, 10.66, 21.15], [-3.29, 8.9, 19.79], [-3.94, 7.08, 33.54], [-5.04, 8.86, 32.17], [-6.14, 7.08, 30.82], [-4.09, 7.08, 28.04], [-5.18, 8.86, 26.67], [-6.27, 7.08, 25.31], [-4.21, 6.95, 22.5], [-5.36, 8.87, 21.21], [-6.43, 7.13, 19.77], [-10.36, 7.08, 33.54], [-11.45, 8.86, 32.17], [-12.55, 7.08, 30.82], [-10.5, 7.08, 28.04], [-11.59, 8.86, 26.67], [-12.69, 7.08, 25.31], [-10.69, 7.06, 22.45], [-11.78, 8.9, 21.16], [-0.07, 7.19, 19.69]], "largest_force_eV_per_A": 0.047}, "notes_on_the_results": {"known_limit": "The crystals have begun to react or mix, which the values include, where atoms have lost at least half of their shortest bonds to their own crystal and are bonded to the other: 1 Se of PtSe₂ (from Pt to Ge).", "warnings": ["The calculated cell of PtSe₂ differs in shape from its measured one by over 5%, so the fit and the strains may not be the real crystal's."]}, "run_times": ["structure search with the learned potential PET-MAD and D3 (180 atoms): 247 s on 16 vCPUs (AMD EPYC).", "r²SCAN+rVV10 relaxation of a slab in our DFT code, 3 runs (72 to 180 atoms): 82 to 1,603 s each on 16 vCPUs (Intel Xeon).", "r²SCAN+rVV10 single point of a slab in our DFT code (180 atoms): 312 s on 60 vCPUs (AMD EPYC).", "r²SCAN+rVV10 single point of a slab in our DFT code, 2 runs (72 to 108 atoms): 69 to 211 s each on 16 vCPUs (AMD EPYC, Intel Xeon)."]}